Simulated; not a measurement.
{"formula": "Bi2Se", "space_group": "P-3m1", "property": "optical response and colour of a metal", "method": {"name": "r²SCAN+rVV10", "program": "dft", "known_error": "In our tests on 21 metals, its reflectance near 633 nm missed the measured one by 4 percentage points in the median, but by 19 to 28 in copper, TiN and AuAl₂, and in an earlier test by 38 in VN."}, "notes": ["The spectrum is that of independent particles, without local fields or spin–orbit coupling. The free electrons' damping isn't calculated, but taken as 0.1 eV. The transitions between bands are smeared by 0.1 eV, and their lifetimes, which would smooth peaks and dips, are left out.", "A reflectance is a flat surface's at normal incidence, and the colour is that of its mirror reflection in daylight. They and ε are means over polarisations. The film is free-standing and has that mean ε, and the sunlight is AM1.5G. The sphere is far smaller than the wavelength, and a value for a range is a mean over photon energy.", "Local fields would change ε most for light polarised perpendicular to its layers.", "The lowest plasmon is taken as the first energy at which ε₁ rises through zero with an ε₂ under 2, or under 5 if that zero is sharp. The strongest peak of energy loss can lie far higher. Over 8 eV ε₁ often grazes zero, so the plasmon can be many eV wide, and another zero could have counted. Its energy hasn't been tested against measurement."], "caution": "The crystal's structure or ground state is in some doubt; see the notes after the results.", "structure": {"cell": {"a": 4.219, "c": 24.126}, "sites": [["Bi", "2c", 0, 0, 0.1301], ["Bi", "2d", "1/3", "2/3", 0.054], ["Bi", "2d", "1/3", "2/3", 0.2937], ["Bi", "2d", "1/3", "2/3", 0.5378], ["Se", "2c", 0, 0, 0.3616], ["Se", "2d", "1/3", "2/3", 0.7774]], "relaxed_in": "r²SCAN+rVV10", "starting_structure": "a calculated one from the Materials Project"}, "values": {"unscreened_plasma_energy_of_free_electrons_eV": 3.08, "least_unscreened_plasma_energy_over_polarisations_eV": 2.39, "polarisation_of_plasmon_and_onset": "across c", "lowest_plasmon_eV": 15.41, "interband_onset_eV": null, "reflectance_percent": {"450 nm": 68, "550 nm": 68, "633 nm": 58, "650 nm": 57}, "permittivity_at_633_nm": {"ε1": 30, "ε2": 32}, "interband_ε2": {"0.5 eV": 45, "0.75 eV": 21, "1 eV": 12, "1.25 eV": 8.7, "1.5 eV": 17, "2 eV": 36, "3 eV": 18, "5 eV": 3.7}, "colour_CIELAB": {"L*": 85, "a*": -5, "b*": -2, "C*": 6}, "sunlight_absorbed_by_an_opaque_piece_percent": 42, "daylight_through_a_10_nm_film_percent": 7, "width_of_hyperbolic_range_eV": 0.0, "absorption_of_a_small_sphere_in_water_um2_per_um3": {"400 to 700 nm": 7.6, "700 to 1350 nm": 3.8}, "mean_interband_ε2_from_800_to_2500_nm": 18}, "ground_state": {"method": "r²SCAN+rVV10", "program": "dft", "energy_above_hull_meV_per_atom": 58, "magnetic_order": "none"}, "notes_on_the_results": {"notes": ["The free electrons' plasma energy is 3.08 eV (3.4 across c and 2.4 along c). The plasmon is given for light polarised across c, where the crystal conducts best. That polarisation's ε₁ first rises through zero at 1.08 eV, but with an ε₂ of 13 that is too damped to count as a plasmon. The lowest zero that is sharp, or has little loss, is the plasmon at 15.41 eV.", "Up to 8 eV, the mean ε₂ of the transitions between bands has a local peak of 56 at 2.2 eV. For light polarised across c, the ε₂ of the transitions between bands is already over 1 at 0.3 eV, the lowest energy that is looked at, so no onset is given. A clear window, in which it stays under 1 just above the plasmon, is looked for only where the plasmon lies under 5 eV.", "At 633 nm, depending on the polarisation, it reflects 57% across c and 61% along c, a contrast of 4 points.", "Between 0.5 and 5 eV, a small sphere of it in water absorbs with its most prominent peak at 1.08 eV, where its cross-section for each volume is 5.9 μm² per μm³ and ε is 0.07 + 13i for the polarisation that absorbs most. By 5 eV that cross-section has risen further, to 131. The sphere's plasmon needs ε₁ near −3.5 and a small ε₂.", "From 0.61 eV to 1.07 eV, ε₁ is negative for one polarisation and positive for another, and that is the widest of several such stretches. But to count as hyperbolic it has to be larger in size than ε₂ in both, and no such range is 0.05 eV wide. Within that stretch it comes nearest at 0.85 eV, where ε is −14 + 21i across c and 7.9 + 12i along c.", "The remaining notes are on the crystal's structure and ground state.", "Learned potentials relaxed some other structures of this formula and put them higher, and DFT didn't calculate them, so one may still be lower."]}, "run_times": {"this_property": ["r²SCAN+rVV10 single point with independent-particle optics (12 atoms, 200 k-points, 193 bands, k·p interpolation between the k-points): 45 s on 16 vCPUs (AMD EPYC)."]}}